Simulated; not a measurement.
{"formula": "Y5Ga4", "space_group": "C2/m", "property": "Bader charges", "method": {"name": "r²SCAN, with Bader's analysis of the density", "program": "our DFT code", "known_error": "In our tests on over 100 crystals, our DFT code's and VASP's mean charges of an element differed by 0.01 e in the median, and by about 0.3 e at most, in perchlorates, where our DFT code's match a calculation with all the electrons."}, "notes": ["Sites are numbered by element in the order of the structure's list, and are given only where an element's atoms differ by 0.05 e or more.", "A Bader charge is not an oxidation state: in a salt it's usually smaller, and in an alloy it also counts how the atoms share the space.", "Our own script averages the atoms' charges, and gives any maximum of the density on a bond between two like atoms of a non-metal or metalloid to those atoms."], "caution": "Some of these results are doubtful; see the notes after them.", "structure": {"cell": {"a": 10.882, "b": 4.41, "c": 10.051, "beta": 112.07}, "sites": [["Y", "2a", 0, 0, 0], ["Y", "4i", 0.1019, 0, 0.3918], ["Y", "4i", 0.2412, 0, 0.8224], ["Ga", "4i", 0.3865, 0, 0.3917], ["Ga", "4i", 0.4512, 0, 0.1673]], "relaxed_in": "r²SCAN", "starting_structure": "a calculated one from the Alexandria database"}, "values": {"mean_charges_e": null}, "ground_state": {"method": "r²SCAN", "program": "our DFT code", "energy_above_hull_meV_per_atom": 29, "magnetic_order": "ferromagnetic"}, "notes_on_the_results": {"notes": ["A run for this analysis departs from the ground state's: a moment differs by 0.28 μB. So one of the two isn't converged, or they are in different states. For that reason its figures, which follow, don't count as the crystal's values.", "Bader charges, in e, as each element's mean: Y +1.44 and Ga −1.79.", "Where an element's atoms differ, their charges by site are: Y1 +1.15, Y2 +1.54, Y3 +1.47, Ga1 −1.60 and Ga2 −1.98.", "The atoms' regions have mean volumes, in Å³, of: Y 19.2 and Ga 31.9.", "The remaining notes are on the crystal's structure and ground state.", "DFT often gives a metal weak moments that the real one lacks, so this one's may not be real."]}, "run_times": {"this_property": ["Our DFT code, r²SCAN single point with Bader charges, 2 runs (9 atoms, 480 k-points, spin-polarised): 58 to 64 s each on 16 vCPUs (AMD EPYC)."]}}